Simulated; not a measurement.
{"formula": "TlBa2ReN4", "space_group": "P2_1/m", "property": "effective masses", "method": {"name": "r²SCAN without spin–orbit coupling or phonons, as the bare bands' conductivity masses, averaged over each edge's carriers at 300 K", "program": "The DFT code and BoltzTraP2 26.3.1", "known_error": "In our tests against HSE06 with spin–orbit coupling, r²SCAN's mean masses were 8% off for the electrons of 12 semiconductors and 13% off for the holes of nine, which were mostly too light."}, "notes": ["A carrier's mass is the harmonic mean over directions.", "The distance to the next band is the least at one k-point, among the states within 0.1 eV of the edge.", "Spin–orbit coupling on its heavy atoms can change the masses markedly.", "Coordinates of k are in the reciprocal axes of the conventional cell.", "The remaining notes are on the crystal's structure and ground state.", "The gap in r²SCAN is typically 20 to 30% too narrow, by our tests."], "values": {"electron_mass_mₑ": 0.7, "electron_masses_by_direction_mₑ": {"at 2° from the normal to the ab plane": 0.37, "along b": 0.87, "at 2° from a": 2.4}, "electron_density_of_states_mass_mₑ": 0.89, "effective_density_of_conduction_states_at_300_K_per_cm3": 2.1e+19, "conduction_bottom_at": "zone-boundary point k = (0, 0, 0.5)", "distance_to_the_next_conduction_band_eV": 0.59, "hole_mass_mₑ": 2.0, "hole_masses_by_direction_mₑ": {"along b": 0.84, "along [10−1]": 4.4, "at 19° from [101]": 8.9}, "hole_density_of_states_mass_mₑ": 6.8, "effective_density_of_valence_states_at_300_K_per_cm3": 4.4e+20, "valence_top_at": "near k = (0.16, 0.44, 0.06)", "distance_to_the_next_valence_band_eV": 0.0}, "structure": {"cell": {"a": 6.206, "b": 6.122, "c": 8.515, "beta": 96.51}, "sites": [["Tl", "2e", 0.2436, 0.25, 0.2205], ["Ba", "2e", 0.7281, 0.25, 0.0087], ["Ba", "2e", 0.7466, 0.25, 0.5118], ["Re", "2e", 0.2741, 0.25, 0.7124], ["N", "2e", 0.0274, 0.25, 0.8027], ["N", "2e", 0.1959, 0.25, 0.4994], ["N", "4f", 0.4387, 0.0097, 0.7682]], "relaxed_in": "r²SCAN", "starting_structure": "a calculated one from the Open Quantum Materials Database"}, "ground_state": {"method": "r²SCAN", "program": "dft", "energy_above_hull_meV_per_atom": 0, "magnetic_order": "none"}, "run_times": {"this_property": ["r²SCAN single point with band energies, 6 runs (16 atoms, 36 k-points): from 9 s (bands at 55 k-points) to 34 s (bands at 320 k-points) on 16 vCPUs, summing to 1.7 min.", "r²SCAN single point with band energies (16 atoms, 36 k-points, bands at 1 k-point): 12 s on 4 vCPUs (Intel Xeon).", "BoltzTraP2, band interpolation and Boltzmann transport (16 atoms, 6 bands, 812 irreducible k-points): 28 s on 4 vCPUs (AMD EPYC).", "Together these used 30 vCPU-minutes."]}}